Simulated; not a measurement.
{"formula": "Pu2OBr8", "space_group": "Immm", "property": "band gap", "method": {"name": "HSE06, without phonons or spin–orbit coupling", "program": "dft", "known_error": "We have no test on such magnets, and in our tests on four magnetic dioxides of actinides HSE06 missed the measured gap by 0.3 eV on average."}, "notes": ["Whether the gap is direct is judged in the zone of the magnetic cell, which is twice as large as the crystal's primitive cell and folds its bands.", "Spin–orbit coupling, which is left out, splits a partly filled f shell, and may change this gap markedly.", "The remaining notes are on the crystal's structure and ground state.", "A partly filled 5f shell has several states in r²SCAN, and a calculation can end in one that is up to 0.1 eV per atom above the lowest, with another gap and another ranking of the magnetic orders.", "r²SCAN puts the filled 5f levels of plutonium too high and the empty ones too low, so the real gap may be much wider than r²SCAN's, as it was by 1.5 to 2 eV in our tests of three dioxides.", "r²SCAN+rVV10 can choose the wrong magnetic order, or give one to a crystal that really has none."], "caution": "The crystal's structure or ground state is in some doubt; see the notes after the results.", "values": {"band_gap_eV": 1.14, "gap_type": "indirect, but nearly direct", "least_direct_gap_eV": 1.15, "band_gap_with_spin_orbit_eV": null}, "structure": {"cell": {"a": 5.621, "b": 10.431, "c": 13.416}, "sites": [["Pu", "4i", 0, 0, 0.1509], ["O", "2a", 0, 0, 0], ["Br", "4i", 0, 0, 0.3481], ["Br", "4j", 0.5, 0, 0.1408], ["Br", "8l", 0, 0.2517, 0.1463]], "relaxed_in": "r²SCAN+rVV10", "starting_structure": "a calculated one from the Alexandria database"}, "ground_state": {"method": "r²SCAN+rVV10", "program": "dft", "energy_above_hull_meV_per_atom": 201, "band_gap_eV": 0.54, "band_gap_with_spin_orbit_eV": 0.47, "magnetic_order": "antiferromagnetic"}, "notes_on_the_results": {"notes": ["HSE06 with spin–orbit coupling isn't set up here for magnets. The change that the coupling makes in r²SCAN+rVV10 would leave a gap of 1.07 eV, but what it does to this partly filled shell there needn't hold in HSE06.", "The remaining notes are on the crystal's structure and ground state.", "The crystal's relaxation moved far from the starting structure.", "The ground state's moments on plutonium are the spins alone, without the orbital moments that spin–orbit coupling brings. The real moments on plutonium, and their order, may be quite different, or they may vanish.", "In its magnetic order, a distortion strains the crystal by up to 0.4% and shifts atoms by up to 0.05 Å, which is averaged out in the structure that is given."]}, "run_times": {"this_property": ["HSE06 single point with band energies (22 atoms, 15 k-points, bands at 10 k-points, spin-polarised): 28 min on 32 vCPUs (Intel Xeon).", "PBEsol+U single point, 4 runs (22 atoms, 5 k-points, spin-polarised): 64 to 78 s each on 4 vCPUs (Intel Xeon), summing to 4.8 min.", "PBEsol+U search for the lowest filling of the orbitals (22 atoms, 5 k-points, spin-polarised, light settings): 6.2 min on 4 vCPUs (Intel Xeon).", "HSE06 single point (22 atoms, 15 k-points, spin-polarised): 22 min on 32 vCPUs (Intel Xeon).", "Together these used 27 vCPU-hours."]}}